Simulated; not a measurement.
{"formula": "RbY(SeO3)Cl2", "space_group": "P-1", "property": "Seebeck coefficient against doping and temperature", "of": {"carriers": "holes"}, "method": {"name": "Boltzmann equation at a constant relaxation time, on HSE06's bands with spin–orbit coupling, as our own script fitted them to its levels and r²SCAN's", "program": "The DFT code and BoltzTraP2 26.3.1", "known_error": "In our only tests with gaps over 1 eV in r²SCAN, on three oxides and TiCoSb, whose gaps reach 2.2 eV, it fell short of all 14 measured coefficients, typically by a third. Our checks add no k-points between the lines that a note describes, so a value can occasionally be off by several times what they show, above all where many bands cross near an edge, as in a supercell."}, "notes": ["Each mass is that of one parabolic band with as many holes and the same conductivity or Seebeck coefficient.", "The values without an axis are for grains of all orientations side by side. In so low a symmetry the axes are the conductivity's principal ones, which are found anew at each doping and temperature.", "While one sign of carrier conducts, the coefficient depends on how the relaxation time changes with energy, and not on its length. The second set of values has scattering in proportion to the density of states, which in doped crystals missed measurements by more, nearly always falling short, and sometimes had the wrong sign.", "Doping only moves the Fermi level in the static crystal's bands, which is crude at 10²¹ per cm³. Phonon drag and polarons are left out, and whether the crystal can be so doped or so heated isn't calculated.", "The remaining notes are on the crystal's structure and ground state.", "The gap in r²SCAN is typically 20 to 30% too narrow, by our tests."], "caution": "Some of these results are doubtful; see the notes after them.", "values": {"net_doping_per_cm3": [1e+18, 1e+19, 1e+20, 1e+21], "seebeck_coefficient_microvolt_per_K": {"300 K": [711, 513, 316, 130], "600 K": [788, 590, 392, 197], "900 K": [833, 634, 436, 240]}, "seebeck_coefficient_with_scattering_by_density_of_states_microvolt_per_K": {"300 K": [655, 456, 260, 78], "600 K": [744, 545, 348, 156], "900 K": [797, 599, 401, 207]}, "seebeck_coefficient_by_axis_microvolt_per_K": {"best conducting": {"300 K": [708, 510, 313, 125], "600 K": [780, 582, 384, 189], "900 K": [828, 630, 432, 236]}, "second": {"300 K": [714, 516, 319, 134], "600 K": [784, 586, 388, 191], "900 K": [822, 623, 425, 230]}, "third": {"300 K": [715, 516, 320, 138], "600 K": [812, 614, 416, 225], "900 K": [857, 658, 460, 261]}}, "conductivity_over_relaxation_time_1e18_per_ohm_m_s": {"300 K": [0.0037, 0.037, 0.36, 3.0], "600 K": [0.0022, 0.022, 0.22, 1.9], "900 K": [0.0016, 0.016, 0.16, 1.4]}, "conductivity_over_relaxation_time_by_axis_1e18_per_ohm_m_s": {"best conducting": {"300 K": [0.0056, 0.056, 0.55, 4.5], "600 K": [0.0032, 0.032, 0.31, 2.7], "900 K": [0.0022, 0.022, 0.22, 2.0]}, "second": {"300 K": [0.0035, 0.035, 0.34, 2.8], "600 K": [0.0021, 0.021, 0.2, 1.8], "900 K": [0.0014, 0.014, 0.14, 1.3]}, "third": {"300 K": [0.0021, 0.021, 0.2, 1.6], "600 K": [0.0014, 0.014, 0.13, 1.2], "900 K": [0.0011, 0.011, 0.11, 1.0]}}, "fermi_level_below_the_valence_band_top_eV": {"300 K": [-0.16, -0.1, -0.04, 0.04], "600 K": [-0.38, -0.26, -0.14, -0.01], "900 K": [-0.62, -0.44, -0.26, -0.07]}, "conductivity_mass_in_electron_masses": {"300 K": [7.6, 7.6, 7.7, 9.5], "600 K": [13, 13, 13, 15], "900 K": [18, 18, 18, 19]}, "seebeck_mass_in_electron_masses": {"300 K": [5.4, 5.4, 5.4, 5.0], "600 K": [4.9, 4.9, 4.9, 4.7], "900 K": [4.6, 4.6, 4.6, 4.5]}, "highest_power_factor_over_relaxation_time_1e10_W_per_m_K2_s": {"300 K": 5.6, "600 K": 7.5, "900 K": 8.4}, "doping_at_that_power_factor_per_cm3": {"300 K": 5e+20, "600 K": 1e+21, "900 K": 1e+21}, "seebeck_coefficient_at_that_power_factor_microvolt_per_K": {"300 K": 180, "600 K": 197, "900 K": 240}, "gap_of_these_bands_eV": 5.93}, "structure": {"cell": {"a": 6.585, "b": 6.991, "c": 8.833, "alpha": 80.98, "beta": 74.71, "gamma": 88.88}, "sites": [["Rb", "2i", 0.2349, 0.2188, 0.3847], ["Y", "2i", 0.1399, 0.7529, 0.9804], ["Se", "2i", 0.3689, 0.2601, 0.9117], ["Cl", "2i", 0.1048, 0.6875, 0.2889], ["Cl", "2i", 0.2438, 0.8293, 0.6654], ["O", "2i", 0.1829, 0.0765, 0.985], ["O", "2i", 0.1858, 0.4301, 0.9708], ["O", "2i", 0.4969, 0.7592, 0.9499]], "relaxed_in": "r²SCAN", "starting_structure": "a calculated one from the Materials Cloud three-dimensional crystals database, as copied in the data set Massive Atomic Diversity"}, "ground_state": {"method": "r²SCAN", "program": "dft", "energy_above_hull_meV_per_atom": 0, "magnetic_order": "none"}, "notes_on_the_results": {"notes": ["The holes are so heavy that they may hop rather than move in bands, which the calculation assumes.", "The bands are r²SCAN's, corrected by a fit to HSE06's own levels at 37 k-points. Near the edges the fit misses a point that is left out of it by about 3 meV, on average.", "The bands have a gap of 5.93 eV, against a gap of 4.93 eV in r²SCAN with spin–orbit coupling.", "Within 0.3 eV of their top, the valence bands have maxima at the zone-boundary point k = (0, 0.5, 0) (one valley), at a point near k = (0.18, 0.02, −0.02) (2 valleys, 0.10 eV lower), at a point near k = (0.48, 0.2, −0.06) (2 valleys, 0.20 eV lower) and at the zone-boundary point k = (0.5, 0, 0) (one valley, 0.24 eV lower). Here k is in the reciprocal axes of the conventional cell. Valleys with a barrier of under 15 meV between them count as one. Where two bands cross, the interpolation can make the crossing look like a valley.", "The sums count the calculated bands' states within 1.2 eV of the band edges, with BoltzTraP2's limit on the Fermi function's argument (fd._FD_XMAX) set to 60. For the second set, our script finds the mean squared velocity at each energy in bins of 0.005 meV, on up to eight randomly shifted k-meshes.", "BoltzTraP2 interpolated the bands from 795 k-points that symmetry leaves distinct, and misses further points near the edges by about 2 meV. The crystal's lattice planes lie up to 8.4 Å apart, so each k-point near a band edge was put on a line of 16 across the zone, at right angles to those planes. As a check, the sums were repeated with lines of half as many, and with a Fourier series that is smoother from one line to the next, each time with other random shifts. That changes the given tables of Seebeck coefficients and conductivities by 1% or less, with a coefficient's size taken as at least 86 μV/K and at most 500.", "The highest power factor is sought among the dopings of 10¹⁷ to 10²¹ per cm³ that give the coefficient the carriers' own sign, and leave the Fermi level within 0.5 eV of the gap. At 600 and 900 K it is still rising at one of those limits."]}, "run_times": {"this_property": ["r²SCAN+SOC single point with band energies, 6 runs (16 atoms, 30 k-points): from 34 s (bands at 7 k-points) to 2.1 min (bands at 101 k-points) on 16 vCPUs (Intel Xeon), summing to 7.1 min.", "Gaussian-process model of a hybrid's correction to the bands, 3 runs: 2 s each on 4 vCPUs (AMD EPYC), summing to 6 s.", "HSE06+SOC single point with band energies, 2 runs (16 atoms, 12 k-points, light settings): 55 s (bands at 18 k-points) and 2.4 min (bands at 12 k-points) on 32 vCPUs.", "r²SCAN+SOC single point with band energies, 5 runs (16 atoms, 30 k-points): from 55 s (bands at 95 k-points) to 2.0 min (bands at 96 k-points) on 16 vCPUs (Intel Xeon), summing to 7.6 min.", "BoltzTraP2, band interpolation and Boltzmann transport, 3 runs (16 atoms, 20 bands): from 23 s to 32 s (both of those: 795 irreducible k-points) on 4 vCPUs (AMD EPYC), summing to 80 s.", "BoltzTraP2, band interpolation and search for valleys (16 atoms, 20 bands, 325 irreducible k-points): 3 s on 4 vCPUs (AMD EPYC).", "Together these used 5.8 vCPU-hours."]}}